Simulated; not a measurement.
{"formula": "AgMgF6", "space_group": "P-1", "property": "infrared spectrum", "method": {"name": "r²SCAN, from the harmonic vibrations at Γ and the Born charges, with those charges from Berry phases, and with the electronic permittivity in HSE06", "program": "dft", "known_error": "In our tests of r²SCAN on 200 measured infrared and Raman lines of 41 crystals, half of the frequencies were within 1.6% and nine in ten within 7%, soft ones worst, but no intensity was compared with a measurement; none of those tests was on a magnet."}, "notes": ["In our tests HSE06's electronic permittivity was 5% below the measured one in MnO, and 7 to 25% below PBEsol+U's in four oxides.", "By symmetry, the optical modes are 9Ag, seen in Raman spectra alone; and 12Au, seen in infrared spectra alone.", "Only a few kinds of bond are examined in naming a mode's motion, so it may also stretch others.", "The lines are at their harmonic, transverse frequencies. Stability away from Γ wasn't calculated. Intensities are areas, averaged over directions and for a mole of the formula as it's written. A relative one has the largest as 100, and is null where symmetry forbids the line. Only the main shares of the kinetic energy are given.", "The remaining notes are on the crystal's structure and ground state.", "r²SCAN can choose the wrong magnetic order, or give one to a crystal that really has none."], "caution": "The crystal's structure or ground state is in some doubt; see the notes after the results.", "structure": {"cell": {"a": 4.933, "b": 4.966, "c": 5.364, "alpha": 64.53, "beta": 62.91, "gamma": 61.71}, "sites": [["Ag", "1a", 0, 0, 0], ["Mg", "1h", 0.5, 0.5, 0.5], ["F", "2i", 0.0934, 0.7613, 0.7493], ["F", "2i", 0.2545, 0.5936, 0.2582], ["F", "2i", 0.3886, 0.1028, 0.7552]], "relaxed_in": "r²SCAN", "starting_structure": "a calculated one from the Alexandria database"}, "values": {"infrared_active_lines": 12, "strongest_line_cm-1": 500, "its_intensity_km_per_mol": 734, "total_intensity_km_per_mol": 2237, "highest_polar_longitudinal_frequency_cm-1": 640, "lines": [{"frequency_cm-1": 132, "symmetry": "Ag", "relative_intensity": null, "raman_active": true, "kinetic_energy": "F 100%"}, {"frequency_cm-1": 137, "symmetry": "Au", "relative_intensity": 8, "raman_active": false, "kinetic_energy": "F 92%"}, {"frequency_cm-1": 148, "symmetry": "Ag", "relative_intensity": null, "raman_active": true, "kinetic_energy": "F 100%"}, {"frequency_cm-1": 184, "symmetry": "Au", "relative_intensity": 0, "raman_active": false, "kinetic_energy": "F 92%"}, {"frequency_cm-1": 204, "symmetry": "Au", "relative_intensity": 12, "raman_active": false, "kinetic_energy": "F 71%, Mg 24%"}, {"frequency_cm-1": 217, "symmetry": "Ag", "relative_intensity": null, "raman_active": true, "kinetic_energy": "F 100%"}, {"frequency_cm-1": 229, "symmetry": "Au", "relative_intensity": 13, "raman_active": false, "kinetic_energy": "F 63%, Ag 20%, Mg 17%"}, {"frequency_cm-1": 231, "symmetry": "Ag", "relative_intensity": null, "raman_active": true, "kinetic_energy": "F 100%"}, {"frequency_cm-1": 243, "symmetry": "Ag", "relative_intensity": null, "raman_active": true, "kinetic_energy": "F 100%"}, {"frequency_cm-1": 244, "symmetry": "Au", "relative_intensity": 7, "raman_active": false, "kinetic_energy": "F 48%, Mg 27%, Ag 25%"}, {"frequency_cm-1": 246, "symmetry": "Au", "relative_intensity": 6, "raman_active": false, "kinetic_energy": "F 51%, Mg 30%, Ag 18%"}, {"frequency_cm-1": 265, "symmetry": "Ag", "relative_intensity": null, "raman_active": true, "kinetic_energy": "F 100%"}, {"frequency_cm-1": 310, "symmetry": "Ag", "relative_intensity": null, "raman_active": true, "kinetic_energy": "F 100%", "motion": "stretches Ag–F"}, {"frequency_cm-1": 344, "symmetry": "Au", "relative_intensity": 34, "raman_active": false, "kinetic_energy": "Mg 48%, F 43%", "motion": "stretches Mg–F"}, {"frequency_cm-1": 355, "symmetry": "Au", "relative_intensity": 33, "raman_active": false, "kinetic_energy": "F 45%, Mg 45%", "motion": "stretches Mg–F"}, {"frequency_cm-1": 379, "symmetry": "Au", "relative_intensity": 5, "raman_active": false, "kinetic_energy": "Mg 42%, F 37%, Ag 21%"}, {"frequency_cm-1": 433, "symmetry": "Ag", "relative_intensity": null, "raman_active": true, "kinetic_energy": "F 100%", "motion": "stretches Ag–F"}, {"frequency_cm-1": 500, "symmetry": "Au", "relative_intensity": 100, "raman_active": false, "kinetic_energy": "F 68%, Mg 27%", "motion": "stretches Mg–F"}, {"frequency_cm-1": 536, "symmetry": "Ag", "relative_intensity": null, "raman_active": true, "kinetic_energy": "F 100%", "motion": "stretches Ag–F"}, {"frequency_cm-1": 579, "symmetry": "Au", "relative_intensity": 45, "raman_active": false, "kinetic_energy": "F 76%, Ag 24%", "motion": "stretches Ag–F"}, {"frequency_cm-1": 580, "symmetry": "Au", "relative_intensity": 41, "raman_active": false, "kinetic_energy": "F 76%, Ag 24%", "motion": "stretches Ag–F"}]}, "ground_state": {"method": "r²SCAN", "program": "dft", "energy_above_hull_meV_per_atom": 32, "magnetic_order": "antiferromagnetic", "kind_of_order_is_decided_in_this_method": false}, "notes_on_the_results": {"notes": ["The Born charges, as means over directions and each element's atoms, are 2.66 for Ag, 2.70 for Mg and −0.89 for F. A line's dipole needn't follow from the mean Born charges, since their principal values run from −1.90 to −0.32 for F.", "The remaining notes are on the crystal's structure and ground state.", "The magnetic order is undecided, since the lowest states are too close to rank with confidence.", "The gap depends on the order: in r²SCAN and on the same k-points, another state, with a net moment of 1.0 μB per formula unit, has a gap that is 0.05 eV narrower.", "Without a U, the gap in r²SCAN of a compound with moments on an open d shell can be several times too narrow."]}, "run_times": {"this_property": ["r²SCAN finite-difference Γ-point phonons with their ground state (16 atoms, 224 k-points, spin-polarised): 20 min on 16 vCPUs (Intel Xeon).", "r²SCAN single point with Berry-phase polarisation, 25 runs (16 atoms, 280 k-points, spin-polarised): 19 s to 2.0 min each on 16 vCPUs, summing to 26 min.", "HSE06 single point (16 atoms, 48 k-points, spin-polarised): 61 s on 16 vCPUs (Intel Xeon).", "HSE06 DFPT permittivity and Born charges with their ground state (16 atoms, 48 k-points, further k-points of its own for the field's response, spin-polarised): 22 min on 32 vCPUs (Intel Xeon).", "Together these used 25 vCPU-hours."]}}